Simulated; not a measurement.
{"material": "Pt(001) on WO₃(001) (monoclinic tungsten trioxide structure)", "family": "metal films on oxides and halides", "design": {"metal": "Pt(001)", "substrate": "WO3(001)"}, "interface": "Pt(001) on WO₃(001) (monoclinic tungsten trioxide structure)", "metal_structure": "fcc", "model": "A clean film on a clean face, at 0 K. It is strained to a common cell with at least six of its atoms to a layer, and never to a smaller one or a multiple of that, even where the two lattices match, so it usually meets the face at many different sites. The work of adhesion is the work to part them, or twice the metal's surface energy if that is less. The contact angle follows from it by the Young–Dupré equation.", "method": "r²SCAN+rVV10 with PAW at 450 eV, in the DFT code. The learned potential PET-MAD searched for the face's reconstruction and the film's placing, and DFT relaxed the lowest that it found, with the ceramic's lower half held and the film's outer layers rigid. There is no dipole correction. Each material's crystal and surface energy, and an insulator's band edges, were calculated once beforehand, and aren't among this design's timed runs.", "check_against_measurements": {"summary": "The work of adhesion was compared with published wetting, mostly read at second hand (Harding 1970, Ogino 1973, Li 1992, Gladkikh 2015, and others). Nearly all is of liquid drops, whose works were divided by 0.78, the median ratio of the liquids' measured tensions to the calculated surface energies. On 46 pairs, changes were 0.73 J/m² off, against 0.84 for predicting none, but changes of substrate alone were no better than predicting none, and Fe, Co and Ni on silica came out about 1 J/m² too low. So the least change is supported only for a change of metal. A single contact angle, fitted to all pairs, does better, at 0.60. Pairs that reacted in the laboratory were left out, though some are allowed here, such as Ti on MgO. The angle was not scored, and the height and the barrier are unchecked. Three pairs that were found later, on Y₂O₃ and BaTiO₃, were missed by 0.4 to 0.6 J/m², and leave those figures nearly as they are. Only 16 of the listed crystals were compared, so the rest are unchecked, as are films of Sb, Bi and compounds.", "properties": {"work of adhesion": {"bar": "missed, with an error in a change of 0.73 J/m² where at most 0.45 was allowed, and 73% of signs right where 80% were needed", "least_change_taken_as_resolved": "0.8 J/m²"}}, "failed": {"a work of adhesion's change between two substrates": "an error in a change of 0.68 J/m², against a bar of 0.45 and 0.60 for predicting no change"}}, "known_limit": "The work to part is the strained film's, while the metal's surface energy is the unstrained one. The contact angle, the cap on the work of adhesion and any interface energy therefore mix the two, and may be biased where the strain changes the film's area by over 5%, as it does in this cell. The size of that bias wasn't calculated.", "warnings": ["A barrier below about 1 eV may be no barrier at all, since r²SCAN's Fermi level stops near its own conduction edge, which lies up to 0.8 eV below HSE06's.", "There is no Hubbard U, and no spin unless the metal is a magnet, so electrons that pass to the oxide's cations are poorly described."], "work_of_adhesion_J_per_m2": 0.73, "work_to_part_J_per_m2": 0.73, "work_to_part_before_sides_relax_J_per_m2": 1.16, "work_to_part_by_PET_MAD_J_per_m2": 0.34, "contact_angle_degrees": 135, "metal_surface_energy_J_per_m2": 2.5, "ceramic_surface_energy_mean_of_both_faces_J_per_m2": 0.64, "first_layer_above_highest_ceramic_atom_angstrom": 1.43, "first_layer_to_nearest_ceramic_atom": {"Pt–O": {"least_angstrom": 2.12, "mean_angstrom": 2.61}, "Pt–W": {"least_angstrom": 3.33, "mean_angstrom": 3.75}}, "in_the_top_angstrom_of_a_cell_of_the_bare_face": "2 O", "area_angstrom2": 108.2, "film_principal_strains": [0.0502, 0.0282], "angle_as_laid_between_film_shortest_in_plane_bond_and_face_shortest_repeat_degrees": 11.5, "k_mesh": [3, 3, 1], "electron_barrier_with_HSE06_edges_eV": 0.28, "ceramic_HSE06_gap_on_its_mesh_eV": 3.1, "barrier_range_over_the_middle_atoms_eV": 0.44, "barrier_definition": "The bulk's HSE06 conduction edge, lined up on the electrostatic potential at the slab's middle atoms, less the slab's r²SCAN+rVV10 Fermi level. The range is the span of those atoms' line-ups. That span is between single sites of a thin, relaxed slab, and isn't the mean's error. In 173 test designs the innermost atoms alone moved the mean by at most about 0.25 eV.", "bulk_HSE06_and_r2SCAN_edges_seconds_on_16_CPUs": 1172, "crystals": ["WO₃ is indexed in P21/c, with a = 7.277 Å, b = 7.432 Å, c = 10.402 Å, β = 132.9°, as DFT relaxed it. It started from the Crystallography Open Database's entry 2106382, which PET-MAD relaxed first."], "structure_relaxed_by_PET_MAD": {"cell_angstrom": [[7.277, 7.432, 0.0], [-7.277, 7.432, 0.0], [0.0, 0.0, 34.01]], "elements": ["O", "O", "O", "O", "O", "O", "O", "O", "O", "O", "W", "W", "W", "W", "O", "O", "O", "O", "W", "W", "W", "W", "O", "O", "O", "O", "O", "O", "O", "O", "O", "O", "O", "O", "O", "O", "O", "O", "O", "O", "O", "O", "W", "W", "W", "W", "O", "O", "O", "O", "W", "W", "W", "W", "O", "O", "O", "O", "O", "O", "O", "O", "O", "O", "O", "O", "O", "O", "O", "O", "O", "O", "O", "O", "W", "W", "W", "W", "O", "O", "O", "O", "W", "W", "W", "W", "O", "O", "O", "O", "O", "O", "O", "O", "O", "O", "O", "O", "O", "O", "O", "O", "O", "O", "O", "O", "W", "W", "W", "W", "O", "O", "O", "O", "W", "W", "W", "W", "O", "O", "O", "O", "O", "O", "O", "O", "O", "O", "Pt", "Pt", "Pt", "Pt", "Pt", "Pt", "Pt", "Pt", "Pt", "Pt", "Pt", "Pt", "Pt", "Pt", "Pt", "Pt", "Pt", "Pt", "Pt", "Pt", "Pt", "Pt", "Pt", "Pt", "Pt", "Pt", "Pt", "Pt", "Pt", "Pt", "Pt", "Pt", "Pt", "Pt", "Pt", "Pt", "Pt", "Pt", "Pt", "Pt", "Pt", "Pt", "Pt", "Pt", "Pt", "Pt", "Pt", "Pt", "Pt", "Pt", "Pt", "Pt"], "positions_angstrom": [[2.496, 3.862, 5.516], [2.496, 11.294, 5.516], [-1.732, 7.724, 5.5], [5.544, 7.724, 5.5], [-1.263, 13.036, 7.262], [-1.263, 5.604, 7.262], [-6.833, 7.631, 7.166], [0.443, 7.631, 7.166], [0.349, 3.53, 7.195], [0.349, 10.962, 7.195], [-1.361, 11.325, 7.898], [-1.361, 3.893, 7.898], [2.147, 7.356, 7.901], [-5.13, 7.356, 7.901], [-4.841, 9.203, 7.266], [2.436, 9.203, 7.266], [1.993, 5.554, 7.687], [-5.284, 5.554, 7.687], [2.249, 3.606, 7.164], [2.249, 11.038, 7.164], [-1.467, 7.596, 7.158], [5.81, 7.596, 7.158], [4.001, 7.247, 7.718], [-3.275, 7.247, 7.718], [-3.218, 11.347, 7.767], [-3.218, 3.915, 7.767], [-1.582, 9.389, 7.661], [-1.582, 1.956, 7.661], [-1.061, 11.522, 9.584], [-1.061, 4.09, 9.584], [-5.382, 7.621, 9.588], [1.895, 7.621, 9.588], [6.154, 7.292, 9.467], [-1.122, 7.292, 9.467], [1.942, 3.378, 9.484], [1.942, 10.81, 9.484], [2.492, 5.518, 11.187], [-4.784, 5.518, 11.187], [-3.168, 10.898, 11.165], [-3.168, 3.466, 11.165], [-3.206, 7.716, 11.188], [4.07, 7.716, 11.188], [2.287, 7.246, 11.736], [-4.99, 7.246, 11.736], [-1.389, 11.308, 11.767], [-1.389, 3.876, 11.767], [-1.064, 9.367, 11.24], [-1.064, 1.935, 11.24], [-1.672, 13.096, 11.728], [-1.672, 5.664, 11.728], [-1.348, 7.587, 11.164], [5.929, 7.587, 11.164], [2.243, 3.537, 11.184], [2.243, 10.969, 11.184], [0.48, 4.001, 11.773], [0.48, 11.433, 11.773], [0.415, 7.172, 11.783], [-6.862, 7.172, 11.783], [-5.231, 9.245, 11.741], [2.046, 9.245, 11.741], [2.609, 7.055, 13.41], [-4.668, 7.055, 13.41], [-1.644, 10.941, 13.427], [-1.644, 3.508, 13.427], [2.61, 3.924, 13.506], [2.61, 11.356, 13.506], [-1.642, 7.81, 13.523], [5.634, 7.81, 13.523], [-1.116, 13.024, 15.214], [-1.11, 5.586, 15.225], [-6.708, 7.646, 15.137], [0.574, 7.648, 15.136], [0.458, 3.439, 15.136], [0.462, 10.871, 15.128], [-1.324, 11.287, 15.692], [-1.323, 3.855, 15.728], [2.353, 7.272, 15.744], [-4.922, 7.27, 15.724], [-4.673, 9.198, 15.25], [2.609, 9.195, 15.252], [2.056, 5.498, 15.664], [-5.222, 5.494, 15.666], [2.306, 3.559, 15.148], [2.313, 10.989, 15.149], [-1.282, 7.589, 15.176], [5.989, 7.595, 15.177], [4.188, 7.153, 15.768], [-3.088, 7.15, 15.754], [-3.161, 11.344, 15.778], [-3.16, 3.918, 15.788], [-1.491, 9.307, 15.758], [-1.498, 1.882, 15.753], [-1.004, 11.427, 17.436], [-1.002, 3.973, 17.469], [-5.163, 7.528, 17.469], [2.101, 7.521, 17.486], [6.419, 7.241, 17.353], [-0.846, 7.176, 17.334], [1.92, 3.454, 17.343], [1.94, 10.849, 17.338], [2.535, 5.501, 19.3], [-4.73, 5.494, 19.245], [-3.133, 10.961, 19.043], [-3.12, 3.52, 19.057], [-3.012, 7.61, 19.097], [4.247, 7.605, 19.097], [2.458, 7.323, 19.594], [-4.806, 7.319, 19.551], [-1.33, 11.208, 19.512], [-1.331, 3.776, 19.589], [-1.023, 9.294, 19.141], [-1.044, 1.86, 19.28], [-1.472, 13.063, 19.577], [-1.469, 5.624, 19.583], [-1.135, 7.462, 19.001], [6.129, 7.46, 19.03], [2.264, 3.585, 19.019], [2.275, 11.014, 19.014], [0.575, 3.894, 19.765], [0.571, 11.328, 19.711], [0.544, 7.242, 19.78], [-6.712, 7.23, 19.741], [-5.055, 9.27, 19.568], [2.229, 9.266, 19.593], [2.798, 7.288, 21.357], [-4.424, 7.282, 21.308], [-1.669, 10.911, 21.242], [-1.68, 3.544, 21.332], [6.84, 18.544, 22.883], [1.498, 14.469, 22.887], [-1.202, 13.907, 22.874], [3.761, 17.878, 22.826], [1.056, 17.349, 22.934], [-1.68, 16.655, 22.847], [-4.524, 16.375, 22.856], [3.335, 20.655, 22.861], [0.524, 20.236, 22.973], [-2.298, 19.793, 22.881], [2.251, 11.695, 22.874], [-0.012, 23.11, 22.921], [4.567, 15.17, 22.793], [1.091, 9.972, 24.716], [3.357, 13.391, 24.687], [0.52, 12.791, 24.715], [5.549, 16.807, 24.69], [2.77, 16.204, 24.698], [-0.045, 15.614, 24.716], [-2.844, 15.084, 24.676], [4.972, 19.631, 24.685], [2.21, 19.06, 24.712], [-0.626, 18.498, 24.717], [-3.388, 17.934, 24.678], [1.671, 21.96, 24.715], [-1.169, 21.405, 24.709], [6.68, 18.513, 26.547], [1.643, 14.511, 26.547], [-1.156, 13.939, 26.547], [3.882, 17.942, 26.547], [1.083, 17.37, 26.547], [-1.716, 16.798, 26.547], [-4.514, 16.226, 26.547], [3.322, 20.8, 26.547], [0.523, 20.228, 26.547], [-2.275, 19.657, 26.547], [2.203, 11.653, 26.547], [-0.036, 23.087, 26.547], [4.442, 15.083, 26.547], [1.083, 9.937, 28.51], [3.322, 13.368, 28.51], [0.523, 12.796, 28.51], [5.561, 16.798, 28.51], [2.762, 16.226, 28.51], [-0.036, 15.655, 28.51], [-2.835, 15.083, 28.51], [5.001, 19.657, 28.51], [2.203, 19.085, 28.51], [-0.596, 18.513, 28.51], [-3.395, 17.941, 28.51], [1.643, 21.944, 28.51], [-1.156, 21.372, 28.51]]}, "structure_relaxed_by_DFT": {"cell_angstrom": [[7.277, 7.432, 0.0], [-7.277, 7.432, 0.0], [0.0, 0.0, 34.01]], "elements": ["O", "O", "O", "O", "O", "O", "O", "O", "O", "O", "W", "W", "W", "W", "O", "O", "O", "O", "W", "W", "W", "W", "O", "O", "O", "O", "O", "O", "O", "O", "O", "O", "O", "O", "O", "O", "O", "O", "O", "O", "O", "O", "W", "W", "W", "W", "O", "O", "O", "O", "W", "W", "W", "W", "O", "O", "O", "O", "O", "O", "O", "O", "O", "O", "O", "O", "O", "O", "O", "O", "O", "O", "O", "O", "W", "W", "W", "W", "O", "O", "O", "O", "W", "W", "W", "W", "O", "O", "O", "O", "O", "O", "O", "O", "O", "O", "O", "O", "O", "O", "O", "O", "O", "O", "O", "O", "W", "W", "W", "W", "O", "O", "O", "O", "W", "W", "W", "W", "O", "O", "O", "O", "O", "O", "O", "O", "O", "O", "Pt", "Pt", "Pt", "Pt", "Pt", "Pt", "Pt", "Pt", "Pt", "Pt", "Pt", "Pt", "Pt", "Pt", "Pt", "Pt", "Pt", "Pt", "Pt", "Pt", "Pt", "Pt", "Pt", "Pt", "Pt", "Pt", "Pt", "Pt", "Pt", "Pt", "Pt", "Pt", "Pt", "Pt", "Pt", "Pt", "Pt", "Pt", "Pt", "Pt", "Pt", "Pt", "Pt", "Pt", "Pt", "Pt", "Pt", "Pt", "Pt", "Pt", "Pt", "Pt"], "positions_angstrom": [[2.496, 3.862, 5.516], [2.496, 11.294, 5.516], [-1.732, 7.724, 5.5], [5.544, 7.724, 5.5], [-1.263, 13.036, 7.262], [-1.263, 5.604, 7.262], [-6.833, 7.631, 7.166], [0.443, 7.631, 7.166], [0.349, 3.53, 7.195], [0.349, 10.962, 7.195], [-1.361, 11.325, 7.898], [-1.361, 3.893, 7.898], [2.147, 7.356, 7.901], [-5.13, 7.356, 7.901], [-4.841, 9.203, 7.266], [2.436, 9.203, 7.266], [1.993, 5.554, 7.687], [-5.284, 5.554, 7.687], [2.249, 3.606, 7.164], [2.249, 11.038, 7.164], [-1.467, 7.596, 7.158], [5.81, 7.596, 7.158], [4.001, 7.247, 7.718], [-3.275, 7.247, 7.718], [-3.218, 11.347, 7.767], [-3.218, 3.915, 7.767], [-1.582, 9.389, 7.661], [-1.582, 1.956, 7.661], [-1.061, 11.522, 9.584], [-1.061, 4.09, 9.584], [-5.382, 7.621, 9.588], [1.895, 7.621, 9.588], [6.154, 7.292, 9.467], [-1.122, 7.292, 9.467], [1.942, 3.378, 9.484], [1.942, 10.81, 9.484], [2.492, 5.518, 11.187], [-4.784, 5.518, 11.187], [-3.168, 10.898, 11.165], [-3.168, 3.466, 11.165], [-3.206, 7.716, 11.188], [4.07, 7.716, 11.188], [2.287, 7.246, 11.736], [-4.99, 7.246, 11.736], [-1.389, 11.308, 11.767], [-1.389, 3.876, 11.767], [-1.064, 9.367, 11.24], [-1.064, 1.935, 11.24], [-1.672, 13.096, 11.728], [-1.672, 5.664, 11.728], [-1.348, 7.587, 11.164], [5.929, 7.587, 11.164], [2.243, 3.537, 11.184], [2.243, 10.969, 11.184], [0.48, 4.001, 11.773], [0.48, 11.433, 11.773], [0.415, 7.172, 11.783], [-6.862, 7.172, 11.783], [-5.231, 9.245, 11.741], [2.046, 9.245, 11.741], [2.609, 7.055, 13.41], [-4.668, 7.055, 13.41], [-1.644, 10.941, 13.427], [-1.644, 3.508, 13.427], [2.61, 3.924, 13.506], [2.61, 11.356, 13.506], [-1.642, 7.81, 13.523], [5.634, 7.81, 13.523], [-1.093, 13.022, 15.173], [-1.086, 5.593, 15.179], [-6.716, 7.689, 15.11], [0.565, 7.693, 15.102], [0.464, 3.421, 15.103], [0.467, 10.857, 15.115], [-1.306, 11.276, 15.699], [-1.302, 3.845, 15.701], [2.329, 7.296, 15.716], [-4.944, 7.298, 15.71], [-4.644, 9.208, 15.227], [2.634, 9.208, 15.231], [2.023, 5.512, 15.64], [-5.247, 5.516, 15.639], [2.324, 3.578, 15.158], [2.328, 11.009, 15.16], [-1.299, 7.576, 15.182], [5.974, 7.577, 15.182], [4.173, 7.14, 15.747], [-3.098, 7.142, 15.751], [-3.158, 11.385, 15.775], [-3.152, 3.956, 15.77], [-1.523, 9.319, 15.747], [-1.524, 1.886, 15.748], [-0.982, 11.428, 17.432], [-0.97, 3.991, 17.431], [-5.204, 7.57, 17.443], [2.066, 7.559, 17.448], [6.421, 7.165, 17.302], [-0.818, 7.181, 17.308], [1.889, 3.45, 17.307], [1.928, 10.889, 17.306], [2.546, 5.517, 19.219], [-4.74, 5.515, 19.216], [-3.125, 10.944, 18.914], [-3.125, 3.504, 18.98], [-3.032, 7.606, 18.95], [4.246, 7.624, 19.005], [2.431, 7.389, 19.532], [-4.826, 7.393, 19.514], [-1.34, 11.158, 19.513], [-1.316, 3.718, 19.521], [-1.043, 9.265, 19.195], [-1.027, 1.843, 19.174], [-1.499, 13.046, 19.569], [-1.494, 5.605, 19.545], [-1.167, 7.409, 18.981], [6.104, 7.409, 18.979], [2.279, 3.647, 18.974], [2.282, 11.08, 18.984], [0.571, 3.9, 19.744], [0.544, 11.321, 19.684], [0.544, 7.22, 19.759], [-6.717, 7.233, 19.694], [-5.042, 9.302, 19.57], [2.213, 9.292, 19.555], [2.851, 7.295, 21.273], [-4.28, 7.314, 21.228], [-1.879, 10.896, 21.215], [-1.705, 3.46, 21.253], [6.912, 18.578, 22.696], [1.502, 14.451, 22.702], [-1.174, 13.893, 22.719], [3.77, 17.864, 22.59], [1.071, 17.324, 22.746], [-1.651, 16.647, 22.668], [-4.489, 16.41, 22.707], [3.367, 20.642, 22.708], [0.564, 20.246, 22.795], [-2.255, 19.84, 22.72], [2.301, 11.738, 22.716], [0.05, 23.178, 22.744], [4.645, 15.207, 22.597], [1.151, 10.007, 24.552], [3.386, 13.461, 24.502], [0.56, 12.818, 24.56], [5.6, 16.85, 24.494], [2.802, 16.218, 24.488], [-0.03, 15.628, 24.546], [-2.82, 15.08, 24.49], [5.017, 19.603, 24.498], [2.24, 19.045, 24.528], [-0.593, 18.514, 24.516], [-3.328, 17.985, 24.496], [1.714, 21.979, 24.518], [-1.112, 21.449, 24.528], [6.718, 18.534, 26.316], [1.68, 14.532, 26.316], [-1.118, 13.96, 26.316], [3.919, 17.962, 26.316], [1.121, 17.39, 26.316], [-1.678, 16.819, 26.316], [-4.477, 16.247, 26.316], [3.36, 20.821, 26.316], [0.561, 20.249, 26.316], [-2.238, 19.677, 26.316], [2.24, 11.673, 26.316], [0.001, 23.108, 26.316], [4.479, 15.104, 26.316], [1.121, 9.958, 28.279], [3.36, 13.388, 28.279], [0.561, 12.817, 28.279], [5.599, 16.819, 28.279], [2.8, 16.247, 28.279], [0.001, 15.675, 28.279], [-2.798, 15.104, 28.279], [5.039, 19.677, 28.279], [2.24, 19.106, 28.279], [-0.558, 18.534, 28.279], [-3.357, 17.962, 28.279], [1.68, 21.964, 28.279], [-1.118, 21.392, 28.279]]}, "run_times": ["search of a film's placings with PET-MAD (180 atoms): 211 s on 16 vCPUs (AMD EPYC).", "r²SCAN+rVV10 relaxation of a slab, 5 runs (52 to 180 atoms): 67 to 1,489 s each on 16 vCPUs (AMD EPYC, Intel Xeon).", "r²SCAN+rVV10 levels of a slab (180 atoms): 187 s on 16 vCPUs (AMD EPYC)."]}